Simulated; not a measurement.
{"formula": "KCa2Fe4As4F2", "space_group": "I4/mmm", "property": "Bader charges", "method": {"name": "r²SCAN, with Bader's analysis of the density", "program": "our DFT code", "known_error": "In our tests on over 100 crystals, our DFT code's and VASP's mean charges of an element differed by 0.01 e in the median, and by about 0.3 e at most, in perchlorates, where our DFT code's match a calculation with all the electrons."}, "notes": ["Sites are numbered by element in the order of the structure's list, and are given only where an element's atoms differ by 0.05 e or more.", "A Bader charge is not an oxidation state: in a salt it's usually smaller, and in an alloy it also counts how the atoms share the space.", "Our own script averages the atoms' charges, and gives any maximum of the density on a bond between two like atoms of a non-metal or metalloid to those atoms.", "Electrons between the atoms, as in an electride, count as an atom's unless the density has a maximum there.", "The remaining notes are on the crystal's structure and ground state.", "In square sheets of Fe in tetrahedra, r²SCAN gives moments that are too large, and often a gap. Real crystals with such sheets are mostly metals, with smaller moments or, as in FeSe and LiFeAs, no magnetic order.", "r²SCAN can give a metal moments that are too large, or that the real one lacks, and can choose the wrong order."], "caution": "The crystal's structure or ground state is in some doubt; see the notes after the results.", "structure": {"cell": {"a": 3.905, "c": 31.34}, "sites": [["K", "2a", 0, 0, 0], ["Ca", "4e", 0, 0, 0.2912], ["Fe", "8g", 0, 0.5, 0.1119], ["As", "4e", 0, 0, 0.1591], ["As", "4e", 0, 0, 0.4336], ["F", "4d", 0, 0.5, 0.25]], "relaxed_in": "r²SCAN", "starting_structure": "a calculated one from the Open Quantum Materials Database"}, "values": {"mean_charges_e": {"K": 0.8, "Ca": 1.59, "Fe": 0.53, "As": -1.09, "F": -0.86}, "charges_of_unlike_sites_e": {"As1": -1.23, "As2": -0.96}, "mean_basin_volumes_Å3": {"K": 20.9, "Ca": 12.4, "Fe": 13.1, "As": 28.6, "F": 13.2}}, "ground_state": {"method": "r²SCAN", "program": "our DFT code", "energy_above_hull_meV_per_atom": 18, "magnetic_order": "antiferromagnetic"}, "notes_on_the_results": {"notes": ["The remaining notes are on the crystal's structure and ground state.", "In its magnetic order, a distortion strains the crystal by up to 1.5%, which is averaged out in the structure that is given."]}, "run_times": {"this_property": ["Our DFT code, r²SCAN single point with Bader charges (26 atoms, 196 k-points, spin-polarised): 9.7 min on 16 vCPUs (AMD EPYC)."]}}